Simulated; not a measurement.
{"formula": "CaAuIn6", "space_group": "P4/mmm", "property": "Bader charges", "method": {"name": "r²SCAN, with Bader's analysis of the density", "program": "our DFT code", "known_error": "In our tests on over 100 crystals, our DFT code's and VASP's mean charges of an element differed by 0.01 e in the median, and by about 0.3 e at most, in perchlorates, where our DFT code's match a calculation with all the electrons."}, "notes": ["Sites are numbered by element in the order of the structure's list, and are given only where an element's atoms differ by 0.05 e or more.", "A Bader charge is not an oxidation state: in a salt it's usually smaller, and in an alloy it also counts how the atoms share the space.", "Our own script averages the atoms' charges, and gives any maximum of the density on a bond between two like atoms of a non-metal or metalloid to those atoms.", "Electrons between the atoms, as in an electride, count as an atom's unless the density has a maximum there.", "The values leave out spin–orbit coupling."], "structure": {"cell": {"a": 4.706, "c": 9.501}, "sites": [["Ca", "1a", 0, 0, 0], ["Au", "1b", 0, 0, 0.5], ["In", "2h", 0.5, 0.5, 0.1447], ["In", "4i", 0, 0.5, 0.33]], "relaxed_in": "r²SCAN", "starting_structure": "a calculated one from the Alexandria database"}, "values": {"mean_charges_e": {"Ca": 1.43, "Au": -1.1, "In": -0.05}, "charges_of_unlike_sites_e": {"In1": -0.59, "In2": 0.21}, "mean_basin_volumes_Å3": {"Ca": 17.8, "Au": 26.3, "In": 27.7}}, "ground_state": {"method": "r²SCAN", "program": "our DFT code", "energy_above_hull_meV_per_atom": 52, "magnetic_order": "none"}, "run_times": {"this_property": ["Our DFT code, r²SCAN single point with Bader charges (8 atoms, 432 k-points): 25 s on 4 vCPUs (Intel Xeon)."]}}